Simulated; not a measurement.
{"formula": "HfPtAl5", "space_group": "P4/mmm", "property": "optical response and colour of a metal", "method": {"name": "r²SCAN", "program": "dft", "known_error": "In our tests on 21 metals, its reflectance near 633 nm missed the measured one by 4 percentage points in the median, but by 19 to 28 in copper, TiN and AuAl₂, and in an earlier test by 38 in VN."}, "notes": ["The spectrum is that of independent particles, without local fields or spin–orbit coupling. The free electrons' damping isn't calculated, but taken as 0.1 eV. The transitions between bands are smeared by 0.1 eV, and their lifetimes, which would smooth peaks and dips, are left out.", "A reflectance is a flat surface's at normal incidence, and the colour is that of its mirror reflection in daylight. They and ε are means over polarisations. The film is free-standing and has that mean ε, and the sunlight is AM1.5G. The sphere is far smaller than the wavelength, and a value for a range is a mean over photon energy.", "The lowest plasmon is taken as the first energy at which ε₁ rises through zero with an ε₂ under 2, or under 5 if that zero is sharp. The strongest peak of energy loss can lie far higher. Over 8 eV ε₁ often grazes zero, so the plasmon can be many eV wide, and another zero could have counted. Its energy hasn't been tested against measurement."], "values": {"unscreened_plasma_energy_of_free_electrons_eV": 5.13, "least_unscreened_plasma_energy_over_polarisations_eV": 3.75, "polarisation_of_plasmon_and_onset": "across c", "lowest_plasmon_eV": 17.16, "interband_onset_eV": null, "reflectance_percent": {"450 nm": 52, "550 nm": 52, "633 nm": 58, "650 nm": 58}, "permittivity_at_633_nm": {"ε1": -2.1, "ε2": 20}, "interband_ε2": {"0.5 eV": 54, "0.75 eV": 33, "1 eV": 23, "1.25 eV": 22, "1.5 eV": 27, "2 eV": 19, "3 eV": 14, "5 eV": 9.8}, "plasmonic_quality_−ε1/ε2_at_633_nm": 0.11, "colour_CIELAB": {"L*": 78, "a*": 3, "b*": 2, "C*": 4}, "sunlight_absorbed_by_an_opaque_piece_percent": 40, "daylight_through_a_10_nm_film_percent": 24, "width_of_hyperbolic_range_eV": 0.0, "absorption_of_a_small_sphere_in_water_um2_per_um3": {"400 to 700 nm": 15, "700 to 1350 nm": 5.2}, "mean_interband_ε2_from_800_to_2500_nm": 28}, "structure": {"cell": {"a": 4.204, "c": 6.738}, "sites": [["Hf", "1a", 0, 0, 0], ["Pt", "1b", 0, 0, 0.5], ["Al", "1c", 0.5, 0.5, 0], ["Al", "4i", 0, 0.5, 0.2902]], "relaxed_in": "r²SCAN", "starting_structure": "a calculated one from the Alexandria database"}, "ground_state": {"method": "r²SCAN", "program": "dft", "energy_above_hull_meV_per_atom": 66, "magnetic_order": "none"}, "notes_on_the_results": {"notes": ["The free electrons' plasma energy is 5.13 eV (5.7 across c and 3.8 along c). The plasmon is given for light polarised across c, where the crystal conducts best. That polarisation's ε₁ first rises through zero at 2.39 eV, but with an ε₂ of 15 that is too damped to count as a plasmon. The lowest zero that is sharp, or has little loss, is the plasmon at 17.16 eV.", "For light polarised across c, the ε₂ of the transitions between bands is already over 1 at 0.3 eV, the lowest energy that is looked at, so no onset is given. A clear window, in which it stays under 1 just above the plasmon, is looked for only where the plasmon lies under 5 eV.", "At 633 nm, by axis, ε is −6.7 + 17i across c and 7.0 + 24i along c. Depending on the polarisation, it reflects 60% across c and 53% along c, a contrast of 7 points.", "The absorption of a small sphere of it in water has no strong, clear peak between 0.5 and 5 eV, but rises to 52 μm² per μm³ by 5 eV. The sphere's plasmon needs ε₁ near −3.5 and a small ε₂.", "From 1.03 eV to 2.38 eV, ε₁ is negative for one polarisation and positive for another, and that is the widest of several such stretches. But to count as hyperbolic it has to be larger in size than ε₂ in both, and no such range is 0.05 eV wide. Within that stretch it comes nearest at 1.96 eV, where ε is −6.7 + 17i across c and 7.0 + 24i along c."]}, "run_times": {"this_property": ["r²SCAN single point with independent-particle optics (7 atoms, 500 k-points, 77 bands, k·p interpolation between the k-points): 26 s on 4 vCPUs (AMD EPYC)."]}}